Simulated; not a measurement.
{"formula": "YFe2SiC", "space_group": "Cmcm", "property": "electric field gradients and quadrupole couplings", "method": {"name": "r²SCAN", "program": "dft", "known_error": "In our tests on 74 crystals, none a known magnet or with a U, 83 quadrupole couplings lay typically 10% from the measured ones, but small ones can be far off, and in four salts with nearly degenerate d orbitals Fe's Mössbauer splittings were mostly 1.6 to 3 times too large."}, "notes": ["The gradients are for atoms at rest. Vzz is the tensor's principal value of largest size.", "The gradients are those of the magnetic state, whose order, uneven filling of the orbitals or slight distortion can give a site a gradient or an asymmetry that the structure's symmetry forbids. Where it makes a site's atoms differ, the largest is given.", "The remaining notes are on the crystal's structure and ground state.", "r²SCAN can give a metal moments that are too large, or that the real one lacks, and can choose the wrong order."], "caution": "Some of these results are doubtful; see the notes after them.", "structure": {"cell": {"a": 3.607, "b": 10.672, "c": 7.05}, "sites": [["Y", "4c", 0, 0.4579, 0.25], ["Fe", "8f", 0, 0.1665, 0.0548], ["Si", "4c", 0, 0.7332, 0.25], ["C", "4a", 0, 0, 0]], "relaxed_in": "r²SCAN", "starting_structure": "a calculated one from the Materials Project"}, "values": {"sites": {"Y": {"Vzz_1e21_V_per_m2": 4.7, "asymmetry": 0.31}, "Fe": {"Vzz_1e21_V_per_m2": 3.36, "asymmetry": 0.94}, "Si": {"Vzz_1e21_V_per_m2": 2.07, "asymmetry": 0.59}, "C": {"Vzz_1e21_V_per_m2": -2.3, "asymmetry": 0.33, "Vzz_axis": "towards a neighbouring Fe"}}}, "ground_state": {"method": "r²SCAN", "program": "dft", "energy_above_hull_meV_per_atom": 0, "magnetic_order": "antiferromagnetic"}, "notes_on_the_results": {"notes": ["By Löwdin's projections, C's p orbital along the axis of Vzz holds 1.19 electrons, and the two across it 1.12 each on average. These counts move charge from anions to cations, so they compare only between sites with like neighbours, and to about 0.03 electron. In our tests an imbalance of under 0.2 electron followed the gradient poorly.", "At Y, Fe and Si, a coarser mesh of k-points may change the gradient by up to a quarter, or by 0.04 × 10²¹ V/m² where it is small.", "Where the asymmetry is near 1, Vzz's sign and axis say little."]}, "run_times": {"this_property": ["r²SCAN single point with electric field gradients, 2 runs (20 atoms, spin-polarised): 60 s (336 k-points) and 2.0 min (720 k-points) on 16 vCPUs (AMD EPYC).", "r²SCAN single point (20 atoms, 336 k-points, spin-polarised): 67 s on 16 vCPUs (AMD EPYC).", "Together these used 66 vCPU-minutes."]}}